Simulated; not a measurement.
{"material": "amorphous Sc₀.₆Ge₀.₄O₁.₇ on 4H-SiC", "family": "amorphous insulators on GaN and silicon carbide", "design": {"channel": "4H-SiC", "host": "Sc", "guest": "Ge", "share": 0.4, "nitrogen": 0}, "what": "one periodic stack of amorphous Sc₀.₆Ge₀.₄O₁.₇ and 4H-SiC(0001), with two interfaces", "formula": "Sc24C120Ge16H24O80Si120", "method": "Quenched from the melt with the learned potential PET-MAD, and partly relaxed in r²SCAN with the channel's inner planes held. The barriers use this stack's line-up, HSE06 edges for the channel, and dielectric-dependent PBE0 edges for the vibrating glass. The channel is two mirrored halves, whose backs are capped with hydrogen and face each other across a gap.", "check_against_measurements": {"summary": "Barriers for holes were compared with 18 photoemission values from three groups, mostly of simple oxides on GaN. A change of insulator within one group's values was 0.63 eV off, against 1.03 eV for predicting no change, but among the metal oxides alone it was hardly better than predicting no change. Barriers for electrons failed the same check (1.6 eV off, no better than no change), and oxynitrides, the interface's own dipole and the other properties are unchecked.", "properties": {"barrier for holes": {"bar": "missed, with an error in a change of 0.63 eV, where 0.5 was allowed and predicting no change gives 1.03", "least_change_taken_as_resolved": "0.65 eV"}}, "failed": {"barrier for electrons": "an error in a change of 1.63 eV, against a bar of 0.50 and 1.60 for predicting no change"}}, "known_limit": "Against 12 measured cases on GaN and SiC, ten of this method's conduction edges were within about 0.8 eV, as often high as low. MgO's was about 3 eV too low, and that of an oxide of Al and Ti 1.5 eV too high. So a change in the barrier for electrons between insulators was no better than predicting none.", "caveats": ["By our own rule, a cell is partly crystallised if its cations' strongest Bragg peak is over half a perfect crystal's. Glassy ones have 0.15 to 0.4 of it, and some lie between.", "The hybrid's gaps of these glasses can miss those of real films by about 2 eV either way. Silica's is 9.9 eV against a measured 8.9 (Afanas'ev and Stesmans, 2000), and MgO's barriers on GaN are 2.3 eV for holes and 0.1 for electrons, against a measured 1.2 and 2.8 (Supardan and colleagues, 2019)."], "quench_ps": 13.8, "partly_crystallised": false, "strongest_bragg_peak_of_the_cations": 0.205, "barriers_ev": {"electrons": 0.348, "holes": 2.563}, "r2scan_gap_at_one_k_point_ev": 2.338, "largest_force_left_ev_angstrom": 0.063, "structure_from_learned_potential": {"lattice_angstrom": [[9.228, 5.328, 0.0], [-9.228, 5.328, 0.0], [0.0, 0.0, 45.8]], "sites_fractional": [["Si", 0.0027, 0.5061, 0.5992], ["Si", 0.1651, 0.8333, 0.5984], ["Si", 0.0038, 0.0041, 0.5974], ["Si", 0.1674, 0.3342, 0.5995], ["Si", 0.3365, 0.6704, 0.5979], ["Si", 0.3408, 0.1717, 0.5988], ["Si", 0.5032, 0.5001, 0.5994], ["Si", 0.6684, 0.8376, 0.5997], ["Si", 0.5021, 0.9999, 0.5995], ["Si", 0.6717, 0.3343, 0.5973], ["Si", 0.835, 0.6672, 0.599], ["Si", 0.8403, 0.1691, 0.5988], ["C", 0.169, 0.6698, 0.5847], ["C", 0.3341, 0.0016, 0.586], ["C", 0.1729, 0.1705, 0.5849], ["C", 0.3356, 0.5006, 0.586], ["C", 0.5016, 0.8351, 0.5843], ["C", 0.5039, 0.335, 0.5844], ["C", 0.6681, 0.6682, 0.5861], ["C", 0.8372, 0.0027, 0.5844], ["C", 0.671, 0.1667, 0.5853], ["C", 0.8359, 0.502, 0.5844], ["C", 0.0005, 0.835, 0.5846], ["C", 0.0033, 0.3382, 0.5855], ["Si", 0.167, 0.6673, 0.5435], ["Si", 0.3333, 0.0001, 0.5439], ["Si", 0.1681, 0.1676, 0.5435], ["Si", 0.3337, 0.4999, 0.544], ["Si", 0.5003, 0.8338, 0.5436], ["Si", 0.5003, 0.3335, 0.5433], ["Si", 0.6667, 0.6669, 0.5441], ["Si", 0.8336, 0.0003, 0.5435], ["Si", 0.6677, 0.1663, 0.5437], ["Si", 0.8338, 0.5003, 0.5434], ["Si", 0.9997, 0.8334, 0.5434], ["Si", 0.0004, 0.3343, 0.5439], ["C", 0.1667, 0.5, 0.5298], ["C", 0.3333, 0.8333, 0.5298], ["C", 0.1667, 1.0, 0.5298], ["C", 0.3333, 0.3333, 0.5298], ["C", 0.5, 0.6667, 0.5298], ["C", 0.5, 0.1667, 0.5298], ["C", 0.6667, 0.5, 0.5298], ["C", 0.8333, 0.8333, 0.5298], ["C", 0.6667, 1.0, 0.5298], ["C", 0.8333, 0.3333, 0.5298], ["C", 0.0, 0.6667, 0.5298], ["C", 0.0, 0.1667, 0.5298], ["Si", 0.1667, 0.5, 0.4884], ["Si", 0.3333, 0.8333, 0.4884], ["Si", 0.1667, 1.0, 0.4884], ["Si", 0.3333, 0.3333, 0.4884], ["Si", 0.5, 0.6667, 0.4884], ["Si", 0.5, 0.1667, 0.4884], ["Si", 0.6667, 0.5, 0.4884], ["Si", 0.8333, 0.8333, 0.4884], ["Si", 0.6667, 1.0, 0.4884], ["Si", 0.8333, 0.3333, 0.4884], ["Si", 0.0, 0.6667, 0.4884], ["Si", 0.0, 0.1667, 0.4884], ["C", 0.1667, 0.6667, 0.4746], ["C", 0.3333, 0.0, 0.4746], ["C", 0.1667, 0.1667, 0.4746], ["C", 0.3333, 0.5, 0.4746], ["C", 0.5, 0.8333, 0.4746], ["C", 0.5, 0.3333, 0.4746], ["C", 0.6667, 0.6667, 0.4746], ["C", 0.8333, 0.0, 0.4746], ["C", 0.6667, 0.1667, 0.4746], ["C", 0.8333, 0.5, 0.4746], ["C", 0.0, 0.8333, 0.4746], ["C", 0.0, 0.3333, 0.4746], ["Si", 0.1667, 0.6667, 0.4334], ["Si", 0.3333, 0.0, 0.4334], ["Si", 0.1667, 0.1667, 0.4334], ["Si", 0.3333, 0.5, 0.4334], ["Si", 0.5, 0.8333, 0.4334], ["Si", 0.5, 0.3333, 0.4334], ["Si", 0.6667, 0.6667, 0.4334], ["Si", 0.8333, 0.0, 0.4334], ["Si", 0.6667, 0.1667, 0.4334], ["Si", 0.8333, 0.5, 0.4334], ["Si", 0.0, 0.8333, 0.4334], ["Si", 0.0, 0.3333, 0.4334], ["C", 1.0, 0.5, 0.4198], ["C", 0.1667, 0.8333, 0.4198], ["C", 0.0, 0.0, 0.4198], ["C", 0.1667, 0.3333, 0.4198], ["C", 0.3333, 0.6667, 0.4198], ["C", 0.3333, 0.1667, 0.4198], ["C", 0.5, 0.5, 0.4198], ["C", 0.6667, 0.8333, 0.4198], ["C", 0.5, 1.0, 0.4198], ["C", 0.6667, 0.3333, 0.4198], ["C", 0.8333, 0.6667, 0.4198], ["C", 0.8333, 0.1667, 0.4198], ["Si", 1.0, 0.5, 0.3784], ["Si", 0.1667, 0.8333, 0.3784], ["Si", 0.0, 0.0, 0.3784], ["Si", 0.1667, 0.3333, 0.3784], ["Si", 0.3333, 0.6667, 0.3784], ["Si", 0.3333, 0.1667, 0.3784], ["Si", 0.5, 0.5, 0.3784], ["Si", 0.6667, 0.8333, 0.3784], ["Si", 0.5, 1.0, 0.3784], ["Si", 0.6667, 0.3333, 0.3784], ["Si", 0.8333, 0.6667, 0.3784], ["Si", 0.8333, 0.1667, 0.3784], ["C", 0.1667, 0.6667, 0.3647], ["C", 0.3333, 0.0, 0.3647], ["C", 0.1667, 0.1667, 0.3647], ["C", 0.3333, 0.5, 0.3647], ["C", 0.5, 0.8333, 0.3647], ["C", 0.5, 0.3333, 0.3647], ["C", 0.6667, 0.6667, 0.3647], ["C", 0.8333, 0.0, 0.3647], ["C", 0.6667, 0.1667, 0.3647], ["C", 0.8333, 0.5, 0.3647], ["C", 0.0, 0.8333, 0.3647], ["C", 0.0, 0.3333, 0.3647], ["H", 0.1667, 0.6667, 0.3413], ["H", 0.3333, 0.0, 0.3413], ["H", 0.1667, 0.1667, 0.3413], ["H", 0.3333, 0.5, 0.3413], ["H", 0.5, 0.8333, 0.3413], ["H", 0.5, 0.3333, 0.3413], ["H", 0.6667, 0.6667, 0.3413], ["H", 0.8333, 0.0, 0.3413], ["H", 0.6667, 0.1667, 0.3413], ["H", 0.8333, 0.5, 0.3413], ["H", 0.0, 0.8333, 0.3413], ["H", 0.0, 0.3333, 0.3413], ["Si", 0.9978, 0.5025, 0.0004], ["Si", 0.1662, 0.8341, 0.9994], ["Si", 0.9963, 0.0001, 0.9995], ["Si", 0.1585, 0.3276, 0.0004], ["Si", 0.3329, 0.6659, 0.9998], ["Si", 0.3314, 0.166, 0.0004], ["Si", 0.4958, 0.4967, 0.9994], ["Si", 0.6631, 0.8323, 0.0002], ["Si", 0.4981, 0.9998, 0.9997], ["Si", 0.662, 0.3317, 0.9999], ["Si", 0.8347, 0.6683, 0.9985], ["Si", 0.8289, 0.1642, 0.001], ["C", 0.1663, 0.6669, 0.0135], ["C", 0.3325, 0.9998, 0.0135], ["C", 0.1632, 0.1643, 0.0138], ["C", 0.3279, 0.4964, 0.0132], ["C", 0.498, 0.8332, 0.0137], ["C", 0.4975, 0.3321, 0.0142], ["C", 0.6654, 0.6657, 0.0125], ["C", 0.8305, 0.9989, 0.014], ["C", 0.6642, 0.1658, 0.014], ["C", 0.8301, 0.5004, 0.0133], ["C", 0.9989, 0.8347, 0.0131], ["C", 0.9956, 0.3328, 0.0136], ["Si", 0.1668, 0.6668, 0.0548], ["Si", 0.3332, 0.9999, 0.0548], ["Si", 0.1661, 0.166, 0.055], ["Si", 0.3322, 0.4992, 0.0547], ["Si", 0.4996, 0.8334, 0.0549], ["Si", 0.4998, 0.3333, 0.055], ["Si", 0.6667, 0.6663, 0.0544], ["Si", 0.8329, 0.9996, 0.0551], ["Si", 0.6662, 0.1665, 0.0551], ["Si", 0.8326, 0.5004, 0.0547], ["Si", 0.9997, 0.8337, 0.0545], ["Si", 0.9994, 0.3335, 0.055], ["C", 0.1667, 0.5, 0.0686], ["C", 0.3333, 0.8333, 0.0686], ["C", 0.1667, 1.0, 0.0686], ["C", 0.3333, 0.3333, 0.0686], ["C", 0.5, 0.6667, 0.0686], ["C", 0.5, 0.1667, 0.0686], ["C", 0.6667, 0.5, 0.0686], ["C", 0.8333, 0.8333, 0.0686], ["C", 0.6667, 1.0, 0.0686], ["C", 0.8333, 0.3333, 0.0686], ["C", 0.0, 0.6667, 0.0686], ["C", 0.0, 0.1667, 0.0686], ["Si", 0.1667, 0.5, 0.11], ["Si", 0.3333, 0.8333, 0.11], ["Si", 0.1667, 1.0, 0.11], ["Si", 0.3333, 0.3333, 0.11], ["Si", 0.5, 0.6667, 0.11], ["Si", 0.5, 0.1667, 0.11], ["Si", 0.6667, 0.5, 0.11], ["Si", 0.8333, 0.8333, 0.11], ["Si", 0.6667, 1.0, 0.11], ["Si", 0.8333, 0.3333, 0.11], ["Si", 0.0, 0.6667, 0.11], ["Si", 0.0, 0.1667, 0.11], ["C", 0.1667, 0.6667, 0.1237], ["C", 0.3333, 0.0, 0.1237], ["C", 0.1667, 0.1667, 0.1237], ["C", 0.3333, 0.5, 0.1237], ["C", 0.5, 0.8333, 0.1237], ["C", 0.5, 0.3333, 0.1237], ["C", 0.6667, 0.6667, 0.1237], ["C", 0.8333, 0.0, 0.1237], ["C", 0.6667, 0.1667, 0.1237], ["C", 0.8333, 0.5, 0.1237], ["C", 0.0, 0.8333, 0.1237], ["C", 0.0, 0.3333, 0.1237], ["Si", 0.1667, 0.6667, 0.1649], ["Si", 0.3333, 0.0, 0.1649], ["Si", 0.1667, 0.1667, 0.1649], ["Si", 0.3333, 0.5, 0.1649], ["Si", 0.5, 0.8333, 0.1649], ["Si", 0.5, 0.3333, 0.1649], ["Si", 0.6667, 0.6667, 0.1649], ["Si", 0.8333, 0.0, 0.1649], ["Si", 0.6667, 0.1667, 0.1649], ["Si", 0.8333, 0.5, 0.1649], ["Si", 0.0, 0.8333, 0.1649], ["Si", 0.0, 0.3333, 0.1649], ["C", 1.0, 0.5, 0.1786], ["C", 0.1667, 0.8333, 0.1786], ["C", 0.0, 0.0, 0.1786], ["C", 0.1667, 0.3333, 0.1786], ["C", 0.3333, 0.6667, 0.1786], ["C", 0.3333, 0.1667, 0.1786], ["C", 0.5, 0.5, 0.1786], ["C", 0.6667, 0.8333, 0.1786], ["C", 0.5, 1.0, 0.1786], ["C", 0.6667, 0.3333, 0.1786], ["C", 0.8333, 0.6667, 0.1786], ["C", 0.8333, 0.1667, 0.1786], ["Si", 1.0, 0.5, 0.2199], ["Si", 0.1667, 0.8333, 0.2199], ["Si", 0.0, 0.0, 0.2199], ["Si", 0.1667, 0.3333, 0.2199], ["Si", 0.3333, 0.6667, 0.2199], ["Si", 0.3333, 0.1667, 0.2199], ["Si", 0.5, 0.5, 0.2199], ["Si", 0.6667, 0.8333, 0.2199], ["Si", 0.5, 1.0, 0.2199], ["Si", 0.6667, 0.3333, 0.2199], ["Si", 0.8333, 0.6667, 0.2199], ["Si", 0.8333, 0.1667, 0.2199], ["C", 0.1667, 0.6667, 0.2337], ["C", 0.3333, 0.0, 0.2337], ["C", 0.1667, 0.1667, 0.2337], ["C", 0.3333, 0.5, 0.2337], ["C", 0.5, 0.8333, 0.2337], ["C", 0.5, 0.3333, 0.2337], ["C", 0.6667, 0.6667, 0.2337], ["C", 0.8333, 0.0, 0.2337], ["C", 0.6667, 0.1667, 0.2337], ["C", 0.8333, 0.5, 0.2337], ["C", 0.0, 0.8333, 0.2337], ["C", 0.0, 0.3333, 0.2337], ["H", 0.1667, 0.6667, 0.257], ["H", 0.3333, 0.0, 0.257], ["H", 0.1667, 0.1667, 0.257], ["H", 0.3333, 0.5, 0.257], ["H", 0.5, 0.8333, 0.257], ["H", 0.5, 0.3333, 0.257], ["H", 0.6667, 0.6667, 0.257], ["H", 0.8333, 0.0, 0.257], ["H", 0.6667, 0.1667, 0.257], ["H", 0.8333, 0.5, 0.257], ["H", 0.0, 0.8333, 0.257], ["H", 0.0, 0.3333, 0.257], ["O", 0.5243, 0.8276, 0.8372], ["Ge", 0.8466, 0.8475, 0.6919], ["O", 0.9617, 0.653, 0.7771], ["Ge", 0.1421, 0.6966, 0.8386], ["O", 0.669, 0.4754, 0.7933], ["O", 0.8563, 0.0135, 0.6793], ["O", 0.3843, 0.2069, 0.7863], ["O", 0.8402, 0.1416, 0.7425], ["O", 0.3416, 0.5672, 0.6928], ["O", 0.9425, 0.0788, 0.8531], ["O", 0.0067, 0.5272, 0.6347], ["O", 0.1634, 0.8289, 0.9643], ["O", 0.2448, 0.8871, 0.846], ["O", 0.5111, 0.8099, 0.9103], ["Sc", 0.6007, 0.261, 0.7836], ["O", 0.9789, 0.0033, 0.9632], ["O", 0.811, 0.2895, 0.794], ["Sc", 0.1676, 0.0093, 0.6592], ["O", 0.5043, 0.4809, 0.6355], ["Ge", 0.6051, 0.9981, 0.822], ["O", 0.6645, 0.839, 0.9641], ["O", 0.8737, 0.3956, 0.7294], ["O", 0.0905, 0.3333, 0.806], ["O", 0.6613, 0.1805, 0.9146], ["O", 0.2082, 0.0922, 0.8646], ["Sc", 0.7979, 0.8091, 0.9378], ["Sc", 0.8988, 0.9274, 0.8185], ["O", 0.6747, 0.1465, 0.6913], ["O", 0.7625, 0.0049, 0.8035], ["Sc", 0.6598, 0.0069, 0.6595], ["O", 0.8541, 0.1665, 0.6352], ["O", 0.6714, 0.7018, 0.6868], ["Ge", 0.0135, 0.1827, 0.6574], ["O", 0.4808, 0.485, 0.9645], ["O", 0.4464, 0.3003, 0.9126], ["O", 0.9684, 0.6631, 0.8412], ["Sc", 0.6438, 0.9919, 0.9346], ["O", 0.6901, 0.1306, 0.8495], ["O", 0.8814, 0.5004, 0.9071], ["Ge", 0.6703, 0.1264, 0.7283], ["O", 0.6634, 0.4473, 0.8651], ["O", 0.7595, 0.7533, 0.7858], ["O", 0.992, 0.8224, 0.6797], ["O", 0.5014, 0.0583, 0.8044], ["O", 0.1463, 0.8291, 0.6349], ["O", 0.4938, 0.833, 0.6858], ["Sc", 0.6106, 0.7785, 0.8707], ["Ge", 0.1388, 0.6874, 0.7702], ["Ge", 0.2078, 0.9435, 0.8817], ["O", 0.5061, 0.0074, 0.9638], ["O", 0.8441, 0.6633, 0.6346], ["Ge", 0.9842, 0.6603, 0.6562], ["O", 0.1629, 0.6856, 0.6809], ["O", 0.6952, 0.6765, 0.9025], ["O", 0.3507, 0.506, 0.9138], ["O", 0.734, 0.5628, 0.7332], ["O", 0.1376, 0.3006, 0.9643], ["O", 0.3471, 0.6726, 0.9644], ["Sc", 0.7147, 0.9035, 0.7572], ["O", 0.8285, 0.1608, 0.9643], ["Sc", 0.0467, 0.4856, 0.703], ["O", 0.1218, 0.2663, 0.7507], ["Sc", 0.321, 0.3341, 0.9406], ["Sc", 0.2787, 0.0076, 0.8011], ["O", 0.9247, 0.3757, 0.8596], ["Sc", 0.5925, 0.5838, 0.8173], ["O", 0.1766, 0.3485, 0.866], ["O", 0.6148, 0.2552, 0.7395], ["O", 0.8268, 0.9984, 0.9191], ["O", 0.3607, 0.1832, 0.6369], ["O", 0.0219, 0.0249, 0.6334], ["O", 0.5721, 0.3655, 0.6888], ["Sc", 0.846, 0.6467, 0.8743], ["Ge", 0.0997, 0.1649, 0.875], ["O", 0.9893, 0.5078, 0.9647], ["Sc", 0.9722, 0.3377, 0.765], ["Ge", 0.3557, 0.6638, 0.9266], ["Sc", 0.2635, 0.4956, 0.8307], ["O", 0.6686, 0.8539, 0.6342], ["O", 0.1316, 0.5536, 0.7474], ["Ge", 0.326, 0.6966, 0.6696], ["O", 0.8799, 0.9127, 0.7288], ["O", 0.037, 0.812, 0.8976], ["Ge", 0.733, 0.4207, 0.7119], ["O", 0.8522, 0.6839, 0.9623], ["O", 0.7646, 0.7587, 0.8461], ["Sc", 0.0422, 0.6853, 0.9357], ["O", 0.1887, 0.643, 0.8054], ["O", 0.0994, 0.0397, 0.8022], ["O", 0.9731, 0.297, 0.9193], ["O", 0.1543, 0.3203, 0.6351], ["Sc", 0.8292, 0.3488, 0.9394], ["O", 0.1201, 0.1631, 0.914], ["O", 0.3353, 0.6671, 0.6334], ["Sc", 0.7274, 0.3015, 0.8757], ["Sc", 0.0067, 0.1419, 0.7181], ["Sc", 0.0819, 0.4557, 0.8899], ["Ge", 0.532, 0.347, 0.6518], ["Sc", 0.4658, 0.1473, 0.9346], ["O", 0.6666, 0.332, 0.6333], ["Sc", 0.2252, 0.2609, 0.7859], ["O", 0.5597, 0.7129, 0.7415], ["O", 0.8862, 0.5279, 0.6853], ["O", 0.015, 0.2958, 0.688], ["Sc", 0.8985, 0.2362, 0.8285], ["O", 0.5719, 0.9673, 0.7477], ["O", 0.504, 0.0013, 0.6346], ["Ge", 0.5211, 0.6941, 0.7053], ["O", 0.1876, 0.6416, 0.9164], ["O", 0.3422, 0.9894, 0.9066], ["O", 0.2406, 0.8716, 0.7688], ["O", 0.3889, 0.4679, 0.803], ["Ge", 0.9792, 0.1523, 0.9391], ["O", 0.6572, 0.319, 0.9644], ["O", 0.1319, 0.1379, 0.6831], ["O", 0.4789, 0.5748, 0.8561], ["Ge", 0.7887, 0.6161, 0.769], ["O", 0.3331, 0.1709, 0.9647], ["O", 0.2132, 0.6134, 0.8601], ["Sc", 0.5213, 0.4782, 0.8899]]}, "structure_after_r2scan": {"lattice_angstrom": [[9.228, 5.328, 0.0], [-9.228, 5.328, 0.0], [0.0, 0.0, 45.8]], "sites_fractional": [["Si", 0.0024, 0.5044, 0.5989], ["Si", 0.1654, 0.8318, 0.5982], ["Si", 0.0037, 0.0025, 0.5972], ["Si", 0.167, 0.3327, 0.5994], ["Si", 0.3365, 0.6687, 0.5978], ["Si", 0.3406, 0.1708, 0.5984], ["Si", 0.5031, 0.4993, 0.5992], ["Si", 0.6683, 0.8358, 0.5992], ["Si", 0.5021, 0.9989, 0.5992], ["Si", 0.6717, 0.3335, 0.5972], ["Si", 0.8347, 0.6661, 0.5986], ["Si", 0.8398, 0.1677, 0.5986], ["C", 0.1693, 0.6684, 0.5846], ["C", 0.3342, 0.0005, 0.586], ["C", 0.1725, 0.1693, 0.5848], ["C", 0.3354, 0.4994, 0.586], ["C", 0.5014, 0.8338, 0.5842], ["C", 0.5039, 0.3343, 0.5843], ["C", 0.668, 0.667, 0.5859], ["C", 0.8371, 0.0013, 0.5844], ["C", 0.6708, 0.166, 0.5852], ["C", 0.8358, 0.5009, 0.5842], ["C", 0.0006, 0.8338, 0.5846], ["C", 0.003, 0.3368, 0.5854], ["Si", 0.167, 0.6671, 0.5434], ["Si", 0.3331, 0.9998, 0.5439], ["Si", 0.1681, 0.1674, 0.5435], ["Si", 0.3337, 0.4996, 0.544], ["Si", 0.5002, 0.8335, 0.5435], ["Si", 0.5003, 0.3334, 0.5433], ["Si", 0.6667, 0.6666, 0.544], ["Si", 0.8337, 0.0, 0.5435], ["Si", 0.6678, 0.1662, 0.5437], ["Si", 0.8338, 0.5, 0.5433], ["Si", 0.9997, 0.8333, 0.5434], ["Si", 0.0003, 0.3341, 0.5438], ["C", 0.1667, 0.5, 0.5298], ["C", 0.3333, 0.8333, 0.5298], ["C", 0.1667, 1.0, 0.5298], ["C", 0.3333, 0.3333, 0.5298], ["C", 0.5, 0.6667, 0.5298], ["C", 0.5, 0.1667, 0.5298], ["C", 0.6667, 0.5, 0.5298], ["C", 0.8333, 0.8333, 0.5298], ["C", 0.6667, 1.0, 0.5298], ["C", 0.8333, 0.3333, 0.5298], ["C", 0.0, 0.6667, 0.5298], ["C", 0.0, 0.1667, 0.5298], ["Si", 0.1667, 0.5, 0.4884], ["Si", 0.3333, 0.8333, 0.4884], ["Si", 0.1667, 1.0, 0.4884], ["Si", 0.3333, 0.3333, 0.4884], ["Si", 0.5, 0.6667, 0.4884], ["Si", 0.5, 0.1667, 0.4884], ["Si", 0.6667, 0.5, 0.4884], ["Si", 0.8333, 0.8333, 0.4884], ["Si", 0.6667, 1.0, 0.4884], ["Si", 0.8333, 0.3333, 0.4884], ["Si", 0.0, 0.6667, 0.4884], ["Si", 0.0, 0.1667, 0.4884], ["C", 0.1667, 0.6667, 0.4746], ["C", 0.3333, 0.0, 0.4746], ["C", 0.1667, 0.1667, 0.4746], ["C", 0.3333, 0.5, 0.4746], ["C", 0.5, 0.8333, 0.4746], ["C", 0.5, 0.3333, 0.4746], ["C", 0.6667, 0.6667, 0.4746], ["C", 0.8333, 0.0, 0.4746], ["C", 0.6667, 0.1667, 0.4746], ["C", 0.8333, 0.5, 0.4746], ["C", 0.0, 0.8333, 0.4746], ["C", 0.0, 0.3333, 0.4746], ["Si", 0.1667, 0.6667, 0.4334], ["Si", 0.3333, 0.0, 0.4334], ["Si", 0.1667, 0.1667, 0.4334], ["Si", 0.3333, 0.5, 0.4334], ["Si", 0.5, 0.8333, 0.4334], ["Si", 0.5, 0.3333, 0.4334], ["Si", 0.6667, 0.6667, 0.4334], ["Si", 0.8333, 0.0, 0.4334], ["Si", 0.6667, 0.1667, 0.4334], ["Si", 0.8333, 0.5, 0.4334], ["Si", 0.0, 0.8333, 0.4334], ["Si", 0.0, 0.3333, 0.4334], ["C", 1.0, 0.5, 0.4198], ["C", 0.1667, 0.8333, 0.4198], ["C", 0.0, 0.0, 0.4198], ["C", 0.1667, 0.3333, 0.4198], ["C", 0.3333, 0.6667, 0.4198], ["C", 0.3333, 0.1667, 0.4198], ["C", 0.5, 0.5, 0.4198], ["C", 0.6667, 0.8333, 0.4198], ["C", 0.5, 1.0, 0.4198], ["C", 0.6667, 0.3333, 0.4198], ["C", 0.8333, 0.6667, 0.4198], ["C", 0.8333, 0.1667, 0.4198], ["Si", 1.0, 0.5, 0.3784], ["Si", 0.1667, 0.8333, 0.3784], ["Si", 0.0, 0.0, 0.3784], ["Si", 0.1667, 0.3333, 0.3784], ["Si", 0.3333, 0.6667, 0.3784], ["Si", 0.3333, 0.1667, 0.3784], ["Si", 0.5, 0.5, 0.3784], ["Si", 0.6667, 0.8333, 0.3784], ["Si", 0.5, 1.0, 0.3784], ["Si", 0.6667, 0.3333, 0.3784], ["Si", 0.8333, 0.6667, 0.3784], ["Si", 0.8333, 0.1667, 0.3784], ["C", 0.1667, 0.6667, 0.3647], ["C", 0.3333, 0.0, 0.3647], ["C", 0.1667, 0.1667, 0.3647], ["C", 0.3333, 0.5, 0.3647], ["C", 0.5, 0.8333, 0.3647], ["C", 0.5, 0.3333, 0.3647], ["C", 0.6667, 0.6667, 0.3647], ["C", 0.8333, 0.0, 0.3647], ["C", 0.6667, 0.1667, 0.3647], ["C", 0.8333, 0.5, 0.3647], ["C", 0.0, 0.8333, 0.3647], ["C", 0.0, 0.3333, 0.3647], ["H", 0.1667, 0.6667, 0.3413], ["H", 0.3333, 0.0, 0.3413], ["H", 0.1667, 0.1667, 0.3413], ["H", 0.3333, 0.5, 0.3413], ["H", 0.5, 0.8333, 0.3413], ["H", 0.5, 0.3333, 0.3413], ["H", 0.6667, 0.6667, 0.3413], ["H", 0.8333, 0.0, 0.3413], ["H", 0.6667, 0.1667, 0.3413], ["H", 0.8333, 0.5, 0.3413], ["H", 0.0, 0.8333, 0.3413], ["H", 0.0, 0.3333, 0.3413], ["Si", 0.9969, 0.5015, 0.0001], ["Si", 0.166, 0.8335, 0.9995], ["Si", 0.9958, 0.9997, 0.9997], ["Si", 0.1579, 0.3274, 0.0005], ["Si", 0.3321, 0.6652, 0.9997], ["Si", 0.3307, 0.1648, 0.0007], ["Si", 0.495, 0.4955, 0.9993], ["Si", 0.6625, 0.8317, 0.0003], ["Si", 0.4976, 0.999, 0.9999], ["Si", 0.661, 0.3306, 0.9999], ["Si", 0.8344, 0.6677, 0.9986], ["Si", 0.8283, 0.164, 0.0011], ["C", 0.1655, 0.666, 0.0133], ["C", 0.3319, 0.9989, 0.0135], ["C", 0.1629, 0.1641, 0.0138], ["C", 0.3277, 0.4964, 0.0131], ["C", 0.4973, 0.8323, 0.0135], ["C", 0.497, 0.3315, 0.0141], ["C", 0.6648, 0.6649, 0.0123], ["C", 0.8299, 0.9986, 0.0139], ["C", 0.6637, 0.1652, 0.0139], ["C", 0.8295, 0.4996, 0.0131], ["C", 0.9987, 0.8343, 0.013], ["C", 0.9952, 0.3327, 0.0134], ["Si", 0.1666, 0.6665, 0.0547], ["Si", 0.3332, 0.9997, 0.0548], ["Si", 0.166, 0.1659, 0.055], ["Si", 0.332, 0.499, 0.0546], ["Si", 0.4995, 0.8333, 0.0549], ["Si", 0.4997, 0.3331, 0.055], ["Si", 0.6666, 0.6661, 0.0543], ["Si", 0.8327, 0.9996, 0.0551], ["Si", 0.666, 0.1663, 0.055], ["Si", 0.8323, 0.5001, 0.0546], ["Si", 0.9997, 0.8337, 0.0546], ["Si", 0.9992, 0.3335, 0.055], ["C", 0.1667, 0.5, 0.0686], ["C", 0.3333, 0.8333, 0.0686], ["C", 0.1667, 1.0, 0.0686], ["C", 0.3333, 0.3333, 0.0686], ["C", 0.5, 0.6667, 0.0686], ["C", 0.5, 0.1667, 0.0686], ["C", 0.6667, 0.5, 0.0686], ["C", 0.8333, 0.8333, 0.0686], ["C", 0.6667, 1.0, 0.0686], ["C", 0.8333, 0.3333, 0.0686], ["C", 0.0, 0.6667, 0.0686], ["C", 0.0, 0.1667, 0.0686], ["Si", 0.1667, 0.5, 0.11], ["Si", 0.3333, 0.8333, 0.11], ["Si", 0.1667, 1.0, 0.11], ["Si", 0.3333, 0.3333, 0.11], ["Si", 0.5, 0.6667, 0.11], ["Si", 0.5, 0.1667, 0.11], ["Si", 0.6667, 0.5, 0.11], ["Si", 0.8333, 0.8333, 0.11], ["Si", 0.6667, 1.0, 0.11], ["Si", 0.8333, 0.3333, 0.11], ["Si", 0.0, 0.6667, 0.11], ["Si", 0.0, 0.1667, 0.11], ["C", 0.1667, 0.6667, 0.1237], ["C", 0.3333, 0.0, 0.1237], ["C", 0.1667, 0.1667, 0.1237], ["C", 0.3333, 0.5, 0.1237], ["C", 0.5, 0.8333, 0.1237], ["C", 0.5, 0.3333, 0.1237], ["C", 0.6667, 0.6667, 0.1237], ["C", 0.8333, 0.0, 0.1237], ["C", 0.6667, 0.1667, 0.1237], ["C", 0.8333, 0.5, 0.1237], ["C", 0.0, 0.8333, 0.1237], ["C", 0.0, 0.3333, 0.1237], ["Si", 0.1667, 0.6667, 0.1649], ["Si", 0.3333, 0.0, 0.1649], ["Si", 0.1667, 0.1667, 0.1649], ["Si", 0.3333, 0.5, 0.1649], ["Si", 0.5, 0.8333, 0.1649], ["Si", 0.5, 0.3333, 0.1649], ["Si", 0.6667, 0.6667, 0.1649], ["Si", 0.8333, 0.0, 0.1649], ["Si", 0.6667, 0.1667, 0.1649], ["Si", 0.8333, 0.5, 0.1649], ["Si", 0.0, 0.8333, 0.1649], ["Si", 0.0, 0.3333, 0.1649], ["C", 1.0, 0.5, 0.1786], ["C", 0.1667, 0.8333, 0.1786], ["C", 0.0, 0.0, 0.1786], ["C", 0.1667, 0.3333, 0.1786], ["C", 0.3333, 0.6667, 0.1786], ["C", 0.3333, 0.1667, 0.1786], ["C", 0.5, 0.5, 0.1786], ["C", 0.6667, 0.8333, 0.1786], ["C", 0.5, 1.0, 0.1786], ["C", 0.6667, 0.3333, 0.1786], ["C", 0.8333, 0.6667, 0.1786], ["C", 0.8333, 0.1667, 0.1786], ["Si", 1.0, 0.5, 0.2199], ["Si", 0.1667, 0.8333, 0.2199], ["Si", 0.0, 0.0, 0.2199], ["Si", 0.1667, 0.3333, 0.2199], ["Si", 0.3333, 0.6667, 0.2199], ["Si", 0.3333, 0.1667, 0.2199], ["Si", 0.5, 0.5, 0.2199], ["Si", 0.6667, 0.8333, 0.2199], ["Si", 0.5, 1.0, 0.2199], ["Si", 0.6667, 0.3333, 0.2199], ["Si", 0.8333, 0.6667, 0.2199], ["Si", 0.8333, 0.1667, 0.2199], ["C", 0.1667, 0.6667, 0.2337], ["C", 0.3333, 0.0, 0.2337], ["C", 0.1667, 0.1667, 0.2337], ["C", 0.3333, 0.5, 0.2337], ["C", 0.5, 0.8333, 0.2337], ["C", 0.5, 0.3333, 0.2337], ["C", 0.6667, 0.6667, 0.2337], ["C", 0.8333, 0.0, 0.2337], ["C", 0.6667, 0.1667, 0.2337], ["C", 0.8333, 0.5, 0.2337], ["C", 0.0, 0.8333, 0.2337], ["C", 0.0, 0.3333, 0.2337], ["H", 0.1667, 0.6667, 0.257], ["H", 0.3333, 0.0, 0.257], ["H", 0.1667, 0.1667, 0.257], ["H", 0.3333, 0.5, 0.257], ["H", 0.5, 0.8333, 0.257], ["H", 0.5, 0.3333, 0.257], ["H", 0.6667, 0.6667, 0.257], ["H", 0.8333, 0.0, 0.257], ["H", 0.6667, 0.1667, 0.257], ["H", 0.8333, 0.5, 0.257], ["H", 0.0, 0.8333, 0.257], ["H", 0.0, 0.3333, 0.257], ["O", 0.5132, 0.8196, 0.8375], ["Ge", 0.8496, 0.8441, 0.6911], ["O", 0.9493, 0.6087, 0.777], ["Ge", 0.1391, 0.6983, 0.8367], ["O", 0.6642, 0.4642, 0.7929], ["O", 0.8573, 0.0085, 0.6787], ["O", 0.379, 0.1964, 0.7846], ["O", 0.8424, 0.1372, 0.7419], ["O", 0.3467, 0.5581, 0.6916], ["O", 0.9342, 0.0693, 0.8534], ["O", 0.0048, 0.524, 0.6344], ["O", 0.1653, 0.8298, 0.9641], ["O", 0.2427, 0.8883, 0.845], ["O", 0.5082, 0.8048, 0.9102], ["Sc", 0.5949, 0.2496, 0.782], ["O", 0.9784, 0.0036, 0.9632], ["O", 0.803, 0.2738, 0.7931], ["Sc", 0.1708, 0.0068, 0.6589], ["O", 0.5042, 0.4801, 0.6353], ["Ge", 0.596, 0.9863, 0.8208], ["O", 0.6644, 0.8382, 0.964], ["O", 0.8718, 0.3878, 0.7283], ["O", 0.087, 0.3341, 0.8066], ["O", 0.6577, 0.1773, 0.9139], ["O", 0.2049, 0.0942, 0.8649], ["Sc", 0.8034, 0.814, 0.9385], ["Sc", 0.8933, 0.9139, 0.818], ["O", 0.6753, 0.1398, 0.6909], ["O", 0.7557, 0.9922, 0.8039], ["Sc", 0.6598, 0.0017, 0.6587], ["O", 0.8531, 0.1628, 0.635], ["O", 0.6752, 0.6974, 0.6859], ["Ge", 0.0132, 0.1777, 0.6569], ["O", 0.4793, 0.481, 0.9644], ["O", 0.4493, 0.2992, 0.913], ["O", 0.9666, 0.6711, 0.8396], ["Sc", 0.6406, 0.9871, 0.9349], ["O", 0.6763, 0.1219, 0.8481], ["O", 0.8784, 0.5001, 0.906], ["Ge", 0.6728, 0.1207, 0.7277], ["O", 0.6511, 0.4483, 0.8623], ["O", 0.7834, 0.7584, 0.7841], ["O", 0.9953, 0.8194, 0.6794], ["O", 0.4925, 0.0434, 0.8021], ["O", 0.1465, 0.8263, 0.6347], ["O", 0.4955, 0.8253, 0.6855], ["Sc", 0.6078, 0.778, 0.8702], ["Ge", 0.1337, 0.6796, 0.7685], ["Ge", 0.2077, 0.9446, 0.8808], ["O", 0.505, 0.0058, 0.9637], ["O", 0.8435, 0.6622, 0.6343], ["Ge", 0.9828, 0.6574, 0.6555], ["O", 0.1649, 0.678, 0.6806], ["O", 0.7047, 0.6815, 0.9028], ["O", 0.3534, 0.5027, 0.915], ["O", 0.7338, 0.5566, 0.7334], ["O", 0.1361, 0.3003, 0.9642], ["O", 0.3454, 0.6724, 0.9642], ["Sc", 0.7176, 0.8953, 0.7566], ["O", 0.8271, 0.1613, 0.9641], ["Sc", 0.0439, 0.4795, 0.7019], ["O", 0.1185, 0.2599, 0.7518], ["Sc", 0.3172, 0.3276, 0.9413], ["Sc", 0.2725, 0.9985, 0.7989], ["O", 0.9029, 0.3669, 0.8588], ["Sc", 0.5896, 0.5396, 0.8258], ["O", 0.158, 0.3433, 0.8664], ["O", 0.6133, 0.2481, 0.7385], ["O", 0.8252, 0.9994, 0.9191], ["O", 0.36, 0.1818, 0.6366], ["O", 0.023, 0.0221, 0.6333], ["O", 0.5717, 0.3628, 0.6884], ["Sc", 0.8488, 0.6465, 0.8747], ["Ge", 0.0907, 0.1607, 0.8755], ["O", 0.9867, 0.5059, 0.9642], ["Sc", 0.9704, 0.3338, 0.7644], ["Ge", 0.3521, 0.6587, 0.9267], ["Sc", 0.2607, 0.4899, 0.8321], ["O", 0.6686, 0.8499, 0.6338], ["O", 0.1347, 0.5486, 0.746], ["Ge", 0.3275, 0.6889, 0.6695], ["O", 0.8822, 0.9099, 0.7278], ["O", 0.0383, 0.8104, 0.8968], ["Ge", 0.7323, 0.4168, 0.7114], ["O", 0.8528, 0.6838, 0.9622], ["O", 0.7544, 0.7447, 0.8456], ["Sc", 0.0439, 0.6857, 0.9364], ["O", 0.1969, 0.6541, 0.804], ["O", 0.0969, 0.0356, 0.8028], ["O", 0.9699, 0.2971, 0.9192], ["O", 0.1535, 0.3174, 0.635], ["Sc", 0.8241, 0.3468, 0.9391], ["O", 0.1155, 0.1605, 0.9142], ["O", 0.3356, 0.6637, 0.6332], ["Sc", 0.7068, 0.2882, 0.8742], ["Sc", 0.0106, 0.1376, 0.7179], ["Sc", 0.0624, 0.4535, 0.889], ["Ge", 0.5311, 0.3458, 0.6513], ["Sc", 0.4626, 0.1423, 0.935], ["O", 0.6664, 0.3318, 0.6331], ["Sc", 0.2205, 0.2528, 0.7872], ["O", 0.5635, 0.7065, 0.7408], ["O", 0.8854, 0.5258, 0.685], ["O", 0.0157, 0.2902, 0.6877], ["Sc", 0.8912, 0.2286, 0.8281], ["O", 0.5751, 0.9613, 0.7471], ["O", 0.5053, 0.9998, 0.6344], ["Ge", 0.5241, 0.6864, 0.7045], ["O", 0.1844, 0.6362, 0.9161], ["O", 0.3438, 0.9899, 0.9053], ["O", 0.2145, 0.8636, 0.7656], ["O", 0.3854, 0.4408, 0.8092], ["Ge", 0.9773, 0.154, 0.9396], ["O", 0.6551, 0.3171, 0.9642], ["O", 0.1331, 0.133, 0.683], ["O", 0.4722, 0.5718, 0.8598], ["Ge", 0.7884, 0.6068, 0.7694], ["O", 0.3307, 0.1669, 0.9648], ["O", 0.1961, 0.6058, 0.859], ["Sc", 0.5237, 0.4859, 0.894]]}, "definitions": "The barrier for holes is the channel's valence edge less the insulator's, and that for electrons is the insulator's conduction edge less the channel's. By our own rule, the glass's valence edge passes over one filled level for every 20 anions, which in oxides usually puts it 0.2 to 0.7 eV under the highest, and with nitrogen can put it further. Its conduction edge passes over up to as many empty levels that are spread over fewer than ten atoms.", "run_times": ["r²SCAN and HSE06 on the channel's crystal (8 atoms): 8 s on 16 vCPUs (Intel Xeon).", "melt, quench and vibrations of the glass with PET-MAD, 6 runs (108 atoms): 960 to 2,098 s each on 4 vCPUs (AMD EPYC, Intel Xeon).", "r²SCAN relaxation of the glass in the DFT code, 6 runs (108 atoms): 182 to 1,294 s each on 16 vCPUs (Intel Xeon).", "levels of the glass in the DFT code, once with HSE06 and twice with dielectric-dependent PBE0, 6 runs (108 atoms): 480 to 925 s each on 16 vCPUs (Intel Xeon).", "melt and quench of the insulator on the channel with PET-MAD, 10 runs (288 atoms): 1,098 to 3,209 s each on 16 vCPUs (AMD EPYC).", "r²SCAN relaxation of the stack in the DFT code, 10 runs (384 atoms): 217 to 687 s each on 16 vCPUs (Intel Xeon)."]}